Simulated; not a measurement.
{"formula": "Sm3TaO7", "space_group": "C222_1", "property": "electronic permittivity and Born charges", "method": {"name": "HSE06 perturbation theory, with the ions held, on the structure from r²SCAN", "program": "our DFT code", "known_error": "In our tests of HSE06 on 19 crystals without moments, the electronic permittivity was typically 2% from the measured one, and at worst 35% too low, but no tested crystal had 4f in the core."}, "notes": ["The indices and the reflectance, at normal incidence, hold well below the gap and above the vibrations, and the polarisability is by Clausius and Mossotti's relation. A single permittivity is a mean over directions, and the single index and the reflectance follow from the mean electronic permittivity. The principal indices are listed lowest first, and the birefringence is their spread.", "Tensors have x along a and y in the plane of a and b, and a Born tensor is that of the atom at its site's listed position, with a row for each direction of the field. An element's sites are numbered in the structure's order.", "The structure's stability wasn't tested in HSE06.", "The values leave out spin–orbit coupling.", "The remaining notes are on the crystal's structure and ground state.", "Sm is calculated as trivalent, with its 4f electrons held in the core, so their moment and levels are left out. Its PAW file is pslibrary's, regenerated with an added f projector that was set by agreement with VASP.", "Sm's empty 4f level may really lie below the conduction band, and narrow the gap.", "The gap in r²SCAN is usually too narrow, unless a real 4f level lies inside it.", "With spin–orbit coupling a gap in r²SCAN is usually too narrow, so it needn't be nearer the real one than the gap without.", "The ground state's values with spin–orbit coupling are our DFT code's without it, plus the changes that VASP finds in r²SCAN, since our DFT code can't add it with our PAW files that hold 4f electrons in the core."], "caution": "Some of these results are doubtful; see the notes after them.", "structure": {"cell": {"a": 7.666, "b": 10.71, "c": 7.57}, "sites": [["Sm", "4a", 0.0338, 0, 0], ["Sm", "8c", 0.2325, 0.2687, 0.7588], ["Ta", "4a", 0.5016, 0, 0], ["O", "4b", 0, 0.1294, 0.25], ["O", "4b", 0, 0.5619, 0.25], ["O", "4b", 0, 0.8624, 0.25], ["O", "8c", 0.1758, 0.3733, 0.0412], ["O", "8c", 0.2013, 0.3787, 0.477]], "relaxed_in": "r²SCAN", "starting_structure": "a measured one from the Crystallography Open Database"}, "values": {"electronic_permittivity": 4.05, "refractive_index": 2.01, "principal_refractive_indices": [1.992, 2.021, 2.028], "birefringence": 0.036, "reflectance_below_the_gap": 0.113, "electronic_polarisability_Å3_per_formula_unit": 18.7, "electronic_permittivity_tensor": [[4.08, 0, 0], [0, 4.11, 0], [0, 0, 3.97]], "born_charges_e": [{"site": "Sm1", "mean": 3.88, "tensor": [[3.72, 0, 0], [0, 3.64, -0.05], [0, 0, 4.26]]}, {"site": "Sm2", "mean": 4.06, "tensor": [[3.97, 0.01, -0.23], [0.19, 4.36, -0.01], [-0.08, -0.08, 3.84]]}, {"site": "Ta", "mean": 6.67, "tensor": [[6.95, 0, 0], [0, 6.62, 0.42], [0, 1.05, 6.45]]}, {"site": "O1", "mean": -2.65, "tensor": [[-2.93, 0, 0.15], [0, -2.49, 0], [0.19, 0, -2.54]]}, {"site": "O2", "mean": -2.75, "tensor": [[-1.62, 0, 0.03], [0, -2.03, 0], [0.03, 0, -4.62]]}, {"site": "O3", "mean": -2.68, "tensor": [[-2.84, 0, 0.22], [0, -2.83, 0], [0.18, 0, -2.36]]}, {"site": "O4", "mean": -2.63, "tensor": [[-2.65, 1.36, -0.27], [1.32, -3.0, 0.27], [-0.3, 0.32, -2.23]]}, {"site": "O5", "mean": -2.66, "tensor": [[-2.96, 0.84, 0.11], [0.82, -2.82, -0.13], [0.25, -0.29, -2.2]]}]}, "ground_state": {"method": "r²SCAN", "program": "our DFT code", "energy_above_hull_meV_per_atom": 0, "magnetic_order_without_4f_moments": "none"}, "notes_on_the_results": {"notes": ["The field's k-mesh was a little too coarse. So HSE06's response is corrected by two thirds of the change that r²SCAN shows from that mesh to a converged one, since HSE06's electronic permittivity changed by about that share in our tests. Uncorrected, the mean electronic permittivity is 3.99.", "The remaining notes are on the crystal's structure and ground state.", "The ground state's band edges weren't searched for again with spin–orbit coupling, so its gap with that may be too wide."]}, "run_times": {"this_property": ["Our DFT code, HSE06 single point (22 atoms, 8 k-points): 54 s on 16 vCPUs (AMD EPYC).", "Our DFT code, HSE06 DFPT permittivity and Born charges with their ground state (22 atoms, 8 k-points): 8.8 min on 16 vCPUs (AMD EPYC).", "Our DFT code, r²SCAN DFPT permittivity and Born charges with their ground state, 2 runs (22 atoms): 1.9 min (8 k-points) and 19 min (36 k-points, 144-point k-mesh for the field's response in a reduced basis) on 4 vCPUs (AMD EPYC).", "Together these used 4.0 vCPU-hours."]}}